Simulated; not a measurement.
{"series": "Ions by the loss of Me from MMe2F2, in the gas", "what_changes": "the central atom, M", "about": "These values are gathered from the members' own records, and the series may have further members that aren't given here. A pair of members is compared in the methods that have both. The methods disagree on it if two put it in opposite orders, each by more than any stated margin, and it's otherwise too close to tell if one is within that margin. Signs are counted likewise. A percentage is null where the mean size is within the margin. Agreement between methods doesn't show that they're right.", "quantities": [{"quantity": "the threshold at 0 K of dissociative attachment, with the electron on what is lost, in eV", "methods_and_checks": ["A threshold is the least energy that an electron has to bring for the parts at rest, with no barrier or resonance calculated, and a negative one means that the step gives out energy. Single points in PySCF, in a triple-zeta basis with diffuse functions (quadruple zeta for CCSD(T)), on ωB97X-D3(BJ) structures, with a shared spin–orbit shift and, unless the value is vertical, zero-point energy. A member may never have been made. Each ion has the lowest form that any start reached. Other isomers weren't searched for, and may lie lower. Thresholds of attachment aren't checked against measurements."], "members": [{"member": "e⁻ + SiMe2F2 → SiMeF2 + CH3⁻", "ωB97M-V": 4.2, "PBE0-D3(BJ)": 4.11, "r²SCAN-D4": 4.0, "B2GP-PLYP-D3(BJ)": 4.14, "CCSD(T)": 4.13}, {"member": "e⁻ + GeMe2F2 → GeMeF2 + CH3⁻", "ωB97M-V": 3.43, "PBE0-D3(BJ)": 3.48, "r²SCAN-D4": 3.35, "B2GP-PLYP-D3(BJ)": 3.53, "CCSD(T)": 3.53}, {"member": "e⁻ + SnMe2F2 → SnMeF2 + CH3⁻", "ωB97M-V": 2.9, "PBE0-D3(BJ)": 2.92, "r²SCAN-D4": 2.77, "B2GP-PLYP-D3(BJ)": 2.94, "CCSD(T)": 2.94}], "agreement": {"margin": 0.05, "all methods": {"on_each_member's_sign": {"agree": 3, "disagree": 0}, "on_each_pair's_order": {"agree": 3, "disagree": 0}}, "PBE0-D3(BJ) against ωB97M-V": {"on_each_member's_sign": {"agree": 3, "disagree": 0}, "on_each_pair's_order": {"agree": 3, "disagree": 0}, "mean_difference": -0.00667, "mean_absolute_difference_as_percent_of_the_mean_size": 1.5, "mean_absolute_difference_in_changes_between_members_as_percent_of_their_mean_size": 10.8}, "r²SCAN-D4 against ωB97M-V": {"on_each_member's_sign": {"agree": 3, "disagree": 0}, "on_each_pair's_order": {"agree": 3, "disagree": 0}, "mean_difference": -0.137, "mean_absolute_difference_as_percent_of_the_mean_size": 3.9, "mean_absolute_difference_in_changes_between_members_as_percent_of_their_mean_size": 9.2}, "B2GP-PLYP-D3(BJ) against ωB97M-V": {"on_each_member's_sign": {"agree": 3, "disagree": 0}, "on_each_pair's_order": {"agree": 3, "disagree": 0}, "mean_difference": 0.0267, "mean_absolute_difference_as_percent_of_the_mean_size": 1.9, "mean_absolute_difference_in_changes_between_members_as_percent_of_their_mean_size": 12.3}, "CCSD(T) against ωB97M-V": {"on_each_member's_sign": {"agree": 3, "disagree": 0}, "on_each_pair's_order": {"agree": 3, "disagree": 0}, "mean_difference": 0.0233, "mean_absolute_difference_as_percent_of_the_mean_size": 2.0, "mean_absolute_difference_in_changes_between_members_as_percent_of_their_mean_size": 13.1}}}, {"quantity": "the threshold at 0 K of dissociative ionisation, in eV", "methods_and_checks": ["A threshold is the least energy that an electron has to bring for the parts at rest, with no barrier or resonance calculated, and a negative one means that the step gives out energy. Single points in PySCF, in a triple-zeta basis with diffuse functions (quadruple zeta for CCSD(T)), on ωB97X-D3(BJ) structures, with a shared spin–orbit shift and, unless the value is vertical, zero-point energy. A member may never have been made. Each ion has the lowest form that any start reached. Other isomers weren't searched for, and may lie lower. The check that follows covers only the members that are marked as within it. On 16 measured thresholds of dissociative ionisation (of halomethanes, three hydrides and three carbonyls), ωB97M-V is off by a mean of 0.25 eV (2.1%), which passes the limit of 3% that was set beforehand, as do its trends."], "members": [{"member": "e⁻ + SiMe2F2 → SiMeF2⁺ + CH3 + 2 e⁻", "ωB97M-V": 11.78, "PBE0-D3(BJ)": 11.78, "r²SCAN-D4": 11.65, "B2GP-PLYP-D3(BJ)": 11.73, "CCSD(T)": 11.84}, {"member": "e⁻ + GeMe2F2 → GeMeF2⁺ + CH3 + 2 e⁻", "ωB97M-V": 11.74, "PBE0-D3(BJ)": 11.69, "r²SCAN-D4": 11.57, "B2GP-PLYP-D3(BJ)": 11.71, "CCSD(T)": 11.81}, {"member": "e⁻ + SnMe2F2 → SnMeF2⁺ + CH3 + 2 e⁻", "ωB97M-V": 11.29, "PBE0-D3(BJ)": 11.2, "r²SCAN-D4": 11.06, "B2GP-PLYP-D3(BJ)": 11.24, "CCSD(T)": 11.34}], "agreement": {"margin": 0.05, "all methods": {"on_each_member's_sign": {"agree": 3, "disagree": 0}, "on_each_pair's_order": {"agree": 2, "disagree": 0, "too_close_to_tell": 1}}, "PBE0-D3(BJ) against ωB97M-V": {"on_each_member's_sign": {"agree": 3, "disagree": 0}, "on_each_pair's_order": {"agree": 2, "disagree": 0, "too_close_to_tell": 1}, "mean_difference": -0.0467, "mean_absolute_difference_as_percent_of_the_mean_size": 0.4, "mean_absolute_difference_in_changes_between_members_as_percent_of_their_mean_size": 18.4}, "r²SCAN-D4 against ωB97M-V": {"on_each_member's_sign": {"agree": 3, "disagree": 0}, "on_each_pair's_order": {"agree": 2, "disagree": 0, "too_close_to_tell": 1}, "mean_difference": -0.177, "mean_absolute_difference_as_percent_of_the_mean_size": 1.5, "mean_absolute_difference_in_changes_between_members_as_percent_of_their_mean_size": 20.4}, "B2GP-PLYP-D3(BJ) against ωB97M-V": {"on_each_member's_sign": {"agree": 3, "disagree": 0}, "on_each_pair's_order": {"agree": 2, "disagree": 0, "too_close_to_tell": 1}, "mean_difference": -0.0433, "mean_absolute_difference_as_percent_of_the_mean_size": 0.4, "mean_absolute_difference_in_changes_between_members_as_percent_of_their_mean_size": 4.1}, "CCSD(T) against ωB97M-V": {"on_each_member's_sign": {"agree": 3, "disagree": 0}, "on_each_pair's_order": {"agree": 2, "disagree": 0, "too_close_to_tell": 1}, "mean_difference": 0.06, "mean_absolute_difference_as_percent_of_the_mean_size": 0.5, "mean_absolute_difference_in_changes_between_members_as_percent_of_their_mean_size": 4.1}}}, {"quantity": "the threshold at 0 K of dissociative attachment, with the electron on what remains, in eV", "methods_and_checks": ["A threshold is the least energy that an electron has to bring for the parts at rest, with no barrier or resonance calculated, and a negative one means that the step gives out energy. Single points in PySCF, in a triple-zeta basis with diffuse functions (quadruple zeta for CCSD(T)), on ωB97X-D3(BJ) structures, with a shared spin–orbit shift and, unless the value is vertical, zero-point energy. A member may never have been made. Each ion has the lowest form that any start reached. Other isomers weren't searched for, and may lie lower. Thresholds of attachment aren't checked against measurements."], "members": [{"member": "e⁻ + SiMe2F2 → SiMeF2⁻ + CH3", "ωB97M-V": 2.54, "PBE0-D3(BJ)": 2.56, "r²SCAN-D4": 2.48, "B2GP-PLYP-D3(BJ)": 2.58, "CCSD(T)": 2.57}, {"member": "e⁻ + GeMe2F2 → GeMeF2⁻ + CH3", "ωB97M-V": 0.96, "PBE0-D3(BJ)": 1.03, "r²SCAN-D4": 0.87, "B2GP-PLYP-D3(BJ)": 1.03, "CCSD(T)": 1.07}, {"member": "e⁻ + SnMe2F2 → SnMeF2⁻ + CH3", "ωB97M-V": 0.08, "PBE0-D3(BJ)": 0.1, "r²SCAN-D4": -0.09, "B2GP-PLYP-D3(BJ)": 0.02, "CCSD(T)": 0.09}], "agreement": {"margin": 0.05, "all methods": {"on_each_member's_sign": {"agree": 2, "disagree": 1}, "on_each_pair's_order": {"agree": 3, "disagree": 0}}, "PBE0-D3(BJ) against ωB97M-V": {"on_each_member's_sign": {"agree": 3, "disagree": 0}, "on_each_pair's_order": {"agree": 3, "disagree": 0}, "mean_difference": 0.0367, "mean_absolute_difference_as_percent_of_the_mean_size": 3.1, "mean_absolute_difference_in_changes_between_members_as_percent_of_their_mean_size": 2.0}, "r²SCAN-D4 against ωB97M-V": {"on_each_member's_sign": {"agree": 2, "disagree": 1}, "on_each_pair's_order": {"agree": 3, "disagree": 0}, "mean_difference": -0.107, "mean_absolute_difference_as_percent_of_the_mean_size": 8.9, "mean_absolute_difference_in_changes_between_members_as_percent_of_their_mean_size": 4.5}, "B2GP-PLYP-D3(BJ) against ωB97M-V": {"on_each_member's_sign": {"agree": 2, "disagree": 0, "too_close_to_tell": 1}, "on_each_pair's_order": {"agree": 3, "disagree": 0}, "mean_difference": 0.0167, "mean_absolute_difference_as_percent_of_the_mean_size": 4.7, "mean_absolute_difference_in_changes_between_members_as_percent_of_their_mean_size": 5.3}, "CCSD(T) against ωB97M-V": {"on_each_member's_sign": {"agree": 3, "disagree": 0}, "on_each_pair's_order": {"agree": 3, "disagree": 0}, "mean_difference": 0.05, "mean_absolute_difference_as_percent_of_the_mean_size": 4.2, "mean_absolute_difference_in_changes_between_members_as_percent_of_their_mean_size": 4.1}}}]}